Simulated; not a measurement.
{"property": "XPS core-level shifts at a defect", "host": "zinc-blende GaP", "formula": "GaP", "space_group": "F-43m", "defect": "Mg on a site of Ga", "symbol": "Mg_Ga(-1)", "charge": -1, "series": ["Core-level shifts of the host's atoms around a guest on a site of Ga in zinc-blende GaP"], "method": "Every value is calculated by DFT, and not measured, in the plane-wave PAW program VASP 6.6.1. The cell has 216 sites, on a lattice from r²SCAN in our DFT code, with one mean-value k-point, a cutoff of 410 eV, a finer grid for the density than usual and the PAW files Ga_GW, Mg_GW and P_GW. The Ga that gets a hole has Ga_d_GW instead, whose d shell is in the valence, both with the hole and without, but not in the relaxation or the table of atoms. The start is the lowest state of this charge in an earlier search of many sites, shapes and spins, in r²SCAN and HSE06. Its relaxation is in the meta-GGA r²SCAN, as a closed shell. That state's bonds, charges and core levels are used to choose at most three atoms, within 5.5 Å of the defect. On that structure, r²SCAN, the screened hybrid HSE06 and the GGA PBEsol give each one's binding energy as the difference of two total energies (ΔSCF), without and with a whole core hole. Its electron leaves the cell, the valence electrons relax, and the atoms and the other core electrons are held. The hole has no spin, and there is no spin–orbit coupling. Such an energy holds a constant of the PAW file, so only its shift is given, from a reference in the same supercell. Our own code aligns each cell with the perfect one by its far atoms' core levels, and takes out the potential of a charged defect's images, as Kumagai and Oba's point charges (Phys. Rev. B 89, 195205) in the crystal's calculated static permittivity. Bader charges are from critic2, with the smooth valence density summed in the whole density's basins, so they can differ from all-electron ones. The warm-ups start from neutral atoms' density, which in a charged cell draws a harmless warning from VASP's mixer (BRMIX).", "definitions": "A positive shift is to a higher binding energy. It's that between two peaks of one sample, with one Fermi level, in the limit of few defects. A defect that moves the Fermi level also moves all the peaks together, which isn't counted. A charged defect's own potential is counted, with no screening by free carriers or by a nearby defect of the other sign. The initial-state part is from the Kohn–Sham core level in the ground state, and the screening part is the rest, which is negative where the electrons screen the hole better than at the reference. The final state is the one that an SCF with a closed shell reached, and there are no satellites, widths or intensities. Few atoms lie beside a dilute defect, so a shift doesn't show that its peak could be seen. A small v is a vacancy.", "lab_check": "This method missed its lab check, whose mark was a mean miss of 25%. On 36 shifts of a host's atom with one or two known bonds changed, r²SCAN's mean miss was 0.63 eV, or 56% of the measured shifts' mean size (59% in HSE06 and 52% in PBEsol). Of the 34 that were measured at 0.3 eV or more, it gave 33 the right sign and 1 almost no shift, but it gave the smaller shift of Si–H in silicon the wrong sign. All are lines of O, C, Si, Ge or As, so no metal's line was checked, and none was measured at a lone defect in a bulk crystal. They are of the same bond at a surface, at an interface or in a film, where its strain, screening and charge differ. Our shift was too large in 13 of the 14 where our defect was charged (mostly O–H), and too small in 15 of the 22 where it was neutral. On 6 shifts between two forms of a guest, mostly in heavily doped or implanted samples, r²SCAN's mean miss was 2.55 eV (89%), with every sign right. Most of that miss is from two shifts in SiO₂ between forms of opposite charge, which it made about 2.5 times too large.", "known_error": "In our tests in r²SCAN, a cell about twice as large moved 35 shifts at 16 charged defects by a mean 0.02 eV (1.5% of their mean size) and at most 0.08, and 12 shifts at 6 neutral ones by a mean 0.04 eV (6%) and at most 0.15, at a deep defect in silicon. A cutoff of 600 eV with harder PAW files for the light elements moved 20 shifts by a mean 0.01 eV (0.7%). Like atoms' core levels in the perfect cells differ by up to 0.04 eV, and mostly by under 0.01, so a shift of under 0.1 eV means little. Searching 61 defects again, with three times the random moves, found a lower state at 7 of their 183 stable charges (4%).", "notes": ["Mg's own line isn't given, as this defect is the reference for Mg's other forms in this crystal.", "With one k-point, atoms that should be alike beside a deep defect in silicon can differ in their places and shifts, and the most shifted of them is the one given. This host has shown the same error.", "In our tests on a few gas molecules, the frozen core of this PAW file for P made P 2p shifts about 8% larger than all-electron ΔSCF's in PySCF."], "lines": [{"line": "P 2p", "atom": "P5", "which": "the P whose bonds the defect changes most, or one of several such, which is on or near a site of its own, 2.5 Å from the nearest part of the defect", "neighbours_in_r²SCAN": "3 Ga at 2.32 to 2.33 Å and 1 Mg at 2.46 Å", "Bader_charge_in_r²SCAN_e": -1.04, "against": "the line of P in the perfect crystal", "shift_eV": {"r²SCAN": -0.83, "HSE06": -0.83, "PBEsol": -0.78}, "agreement_between_methods": "The three methods agree on the sign. They span 0.05 eV, or 6% of their mean size.", "parts_in_r²SCAN_eV": {"initial_state": -0.93, "screening": 0.1}, "alignment_and_images_included_in_r²SCAN_eV": -0.22, "reference_sites_in_r²SCAN": [{"neighbours": "4 Ga at 2.36 Å", "Bader_charge_e": -0.8}]}, {"line": "Ga 2p", "atom": "Ga13", "which": "of the Ga at and around the defect, the one with the largest initial-state shift, which is on or near a site of its own, 3.9 Å from the nearest part of the defect", "neighbours_in_r²SCAN": "4 P at 2.32 to 2.37 Å", "Bader_charge_in_r²SCAN_e": 0.8, "against": "the line of Ga in the perfect crystal", "shift_eV": {"r²SCAN": -0.33, "HSE06": -0.34, "PBEsol": -0.32}, "agreement_between_methods": "The three methods agree on the sign. They span 0.02 eV, or 6% of their mean size.", "parts_in_r²SCAN_eV": {"initial_state": -0.33, "screening": 0.0}, "alignment_and_images_included_in_r²SCAN_eV": -0.21, "reference_sites_in_r²SCAN": [{"neighbours": "4 P at 2.36 Å", "Bader_charge_e": 0.8}]}], "structure_in_r²SCAN": {"shape": "One Mg lies on a 4-fold site of Ga, with 4 P at 2.46 Å.", "largest_force_eV_per_Å": 0.03, "triplet_above_the_closed_shell_at_this_structure_and_k_point_eV": 2.13, "nearest_and_most_shifted_atoms": {"columns": "atom, x, y and z (Å from the defect's middle), Bader charge (e), and initial-state shift (eV; Ga 2p and P 2p) from its own site in the perfect crystal, or for one of the defect's own atoms from its reference. The initial-state shifts of Ga are rough here, with the d shell frozen, which has moved them by up to 0.6 eV, or more than their size", "rows": ["Mg1 0.000 0.000 0.000 +1.55 –", "P2 1.418 1.420 1.418 -1.04 -0.92", "P3 1.419 -1.417 -1.420 -1.04 -0.93", "P4 -1.417 1.419 -1.421 -1.04 -0.92", "P5 -1.422 -1.419 1.419 -1.04 -0.93", "Ga6 2.734 -2.732 -0.026 +0.80 -0.36", "Ga7 0.024 -2.732 -2.736 +0.80 -0.35", "Ga8 2.734 0.029 2.734 +0.80 -0.36", "Ga9 -0.027 -2.733 2.735 +0.80 -0.35", "Ga10 -2.734 2.735 -0.028 +0.80 -0.35", "Ga11 2.734 -0.022 -2.736 +0.80 -0.35", "Ga12 -2.735 0.028 -2.735 +0.80 -0.35", "Ga13 -2.737 -2.733 0.023 +0.80 -0.36", "Ga14 -2.737 -0.022 2.734 +0.80 -0.36", "Ga15 -0.026 2.736 -2.735 +0.80 -0.35", "Ga16 0.025 2.737 2.733 +0.80 -0.35"]}, "primitive_cell_Å": ["2.7260 -2.7260 0.0000", "-2.7260 0.0000 -2.7260", "2.7260 2.7260 0.0000"], "supercell_matrix": [[-3, -6, -3], [-3, 0, 3], [-3, 0, -3]], "nearest_image_Å": 16.4}, "run_times": ["r²SCAN relaxation in VASP, with core levels and a triplet's single point (216 atoms): 1,134 s on 16 vCPUs (AMD EPYC).", "r²SCAN relaxation of the perfect cell in VASP, with core levels (216 atoms): 505 s on 16 vCPUs (AMD EPYC).", "r²SCAN single point in VASP, and its Bader charges in critic2, 2 runs (216 atoms): 801 to 823 s each on 16 vCPUs (AMD EPYC).", "r²SCAN single points without a core hole and with each, in VASP, from a semilocal warm-up, 4 runs (216 atoms): 756 to 966 s each on 16 vCPUs (AMD EPYC, Intel Xeon).", "HSE06 single point without a core hole, in VASP, from a semilocal warm-up, 4 runs (216 atoms): 1,937 to 2,144 s each on 16 vCPUs (AMD EPYC).", "HSE06 single point with a core hole, in VASP, from a semilocal warm-up, 4 runs (216 atoms): 1,468 to 2,580 s each on 16 vCPUs (AMD EPYC).", "PBEsol single points without a core hole and with each, in VASP, from a semilocal warm-up, 4 runs (216 atoms): 366 to 680 s each on 16 vCPUs (AMD EPYC).", "PBEsol single point without a core hole, in VASP, from a semilocal warm-up (216 atoms): 176 s on 16 vCPUs (Intel Xeon)."]}